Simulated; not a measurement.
{"formula": "ZrO2", "space_group": "P2_1/c", "property": "a dopant's or impurity's charge states, levels and formation energy", "of": {"defect": "N on O's site", "site": ["O", "4e", 0.4311, 0.167, 0.6554]}, "series": ["Guests on O's site in ZrO2 (P2_1/c)", "N on O's site in different crystals"], "results": {"r²SCAN": {"method": {"name": "r²SCAN supercell at one k-point, searched from several starting structures in PBEsol, with more supplied afterwards, corrected for its size, and set against HSE06's band edges, with the energies of the states that are stable or nearly so from a larger supercell of 144 atoms", "program": "VASP 6.6.1 for the supercells and the alignment of the band edges, and our DFT code for the host's permittivities, gap in HSE06 and competing phases, with our own scripts for the search, the relaxations and the size correction", "known_error": "As it's run here, 23 levels of single acceptors were 0.20 eV from measured ones on average, or 48% of their mean depth, and mostly too deep. It gave no value for 1 more, which may be the harder ones. The tests of the method as it's run here weren't blind: the calculation, and our rules for which values count, were refined after results on those cases had been seen, though nothing was fitted to them. With earlier builds and no larger supercell, a blind test missed our pass mark on 15 acceptors, whose depths were 0.20 eV from measured ones on average (75% of the mean depth), and mostly too large. Formation energies were checked only for 8 interstitial 3d metals in Si, and were 0.43 eV (16%) from measured ones on average, and mostly too low.", "formation_energies": "They are VASP's, all raised by 0.01 eV, which is our DFT code's difference from it on single points at a charge of −1, each with its own elements. That is because VASP's PAW files here are lighter. At a charge of +5 the shifted energy still lies about 0.26 eV above our DFT code's."}, "values": {"host_band_gap_in_HSE06_eV": 5.21, "stable_charges": null, "transition_levels": [{"charges": "+5/+4", "above_valence_band_eV": 0.74, "below_conduction_band_eV": 4.47}, {"charges": "+4/+2", "above_valence_band_eV": 1.34, "below_conduction_band_eV": 3.86}, {"charges": "+2/+1", "above_valence_band_eV": null, "below_conduction_band_eV": null}, {"charges": "+1/0", "above_valence_band_eV": null, "below_conduction_band_eV": null}, {"charges": "0/-1", "above_valence_band_eV": 2.04, "below_conduction_band_eV": 3.16}], "formation_energy_with_fermi_level_at_valence_band_top_eV": {"+5": -4.67, "+4": -3.93, "+3": -2.51, "+2": -1.24, "+1": null, "0": 2.4, "-1": 4.44}, "formation_energy_with_fermi_level_in_mid_gap_eV": 1.84, "growth_for_these_energies": {"favours_the_defect": "most", "chemical_potentials_from_elements_at_0_K_eV": {"N": -1.03, "O": -4.14}, "in_equilibrium_with": ["N₂ gas at 1000 K and 1 bar", "solid Zr₃O₃N₂ (structure from our own calculations)"]}, "unpaired_electrons": {"+5": 0, "+4": 1, "+2": 1, "+1": 0, "0": 1, "-1": 0}}, "bader_charges": {"method": "Bader's partition of r²SCAN's density in our DFT code, on VASP's structures and spins, in units of e. They are usually much smaller than formal charges.", "by_the_cell's_charge": {"+5": {"guest": 0.5, "atom_that_it_replaces": -1.32, "nearest_neighbours": [{"element": "O", "count": 2, "mean_charge": -0.69, "in_the_perfect_crystal": -1.32}]}, "+4": {"guest": 0.17, "atom_that_it_replaces": -1.32, "nearest_neighbours": [{"element": "O", "count": 2, "mean_charge": -0.84, "in_the_perfect_crystal": -1.32}]}, "+2": {"guest": -0.51, "atom_that_it_replaces": -1.32, "nearest_neighbours": [{"element": "O", "count": 1, "mean_charge": -0.87, "in_the_perfect_crystal": -1.32}]}, "0": {"guest": -1.23, "atom_that_it_replaces": -1.32, "nearest_neighbours": [{"element": "Zr", "count": 3, "mean_charge": 2.64, "in_the_perfect_crystal": 2.69}]}, "−1": {"guest": -1.61, "atom_that_it_replaces": -1.32, "nearest_neighbours": [{"element": "Zr", "count": 3, "mean_charge": 2.6, "in_the_perfect_crystal": 2.69}]}}}, "second_code": {"method": "Our DFT code repeated the stable states in r²SCAN as single points on VASP's structures and spins, with its own PAW files and its own energies of the elements. It then searched each for a lower electronic state, with the spin free and the atoms held. The structures, the band edges, any change in a larger supercell and any hydrogen-like estimate are taken from the first calculation, so those aren't checked.", "levels_above_valence_band": {"(+5/+4)": {"VASP_eV": 0.74, "dft_eV": 0.87, "difference_as_percent_of_the_gap": 2.5}, "(+4/+2)": {"VASP_eV": 1.34, "dft_eV": 1.39, "difference_as_percent_of_the_gap": 0.9}, "(0/−1)": {"VASP_eV": 2.04, "dft_eV": 2.03, "difference_as_percent_of_the_gap": -0.3}}, "formation_energy_from_the_elements_in_mid_gap": {"VASP_eV": 4.93, "dft_eV": 4.95, "difference_as_percent": 0.3}, "search_by_charge": {"+5": "It found no state more than 0.05 eV lower.", "+4": "It found no state more than 0.05 eV lower.", "+2": "It found no state more than 0.05 eV lower.", "0": "It found no state more than 0.05 eV lower.", "−1": "It found no state more than 0.05 eV lower."}}, "g0w0": {"method": "Our DFT code ran G₀W₀ from r²SCAN, without spin–orbit coupling, on the host's own cell, with a k-mesh of 3×3×3, and on the defect's closed shells, with the supercell's 72 sites and one k-point. A closed shell's quasiparticle gives the level with the atoms held, and our own code corrects that for the cell's size, taking its charge as a point. VASP's energy of the relaxation that follows is added where an electron leaves, and subtracted where one arrives. A level that takes several electrons at once is the mean of its steps. These levels weren't converged in the cell's size or checked against measurements, and a d or f level can depend strongly on the functional from which G₀W₀ starts.", "host's_gap_eV": 5.5, "levels": {"(+5/+4)": {"r²SCAN's_level_as_percent_of_HSE06's_gap": 14, "G₀W₀'s_level_above_its_valence_band_eV": 0.64, "as_percent_of_its_gap": 12, "steps": [{"from_charge": 5, "to_charge": 4, "G₀W₀'s_level_with_the_atoms_held_eV": 2.0, "r²SCAN's_relaxation_energy_eV": 1.29, "change_in_a_larger_supercell_eV": -0.07}]}, "(+4/+2)": {"r²SCAN's_level_as_percent_of_HSE06's_gap": 26, "G₀W₀'s_level_above_its_valence_band_eV": 1.47, "as_percent_of_its_gap": 27, "steps": [{"from_charge": 3, "to_charge": 4, "G₀W₀'s_level_with_the_atoms_held_eV": 0.28, "r²SCAN's_relaxation_energy_eV": 1.23, "change_in_a_larger_supercell_eV": -0.08}, {"from_charge": 3, "to_charge": 2, "G₀W₀'s_level_with_the_atoms_held_eV": 5.03, "r²SCAN's_relaxation_energy_eV": 3.52, "change_in_a_larger_supercell_eV": 0.01}]}, "(0/−1)": {"r²SCAN's_level_as_percent_of_HSE06's_gap": 39, "G₀W₀'s_level_above_its_valence_band_eV": 2.03, "as_percent_of_its_gap": 37, "steps": [{"from_charge": -1, "to_charge": 0, "G₀W₀'s_level_with_the_atoms_held_eV": 1.06, "r²SCAN's_relaxation_energy_eV": 0.97, "change_in_a_larger_supercell_eV": -0.01}]}}}}, "HSE06": {"method": {"name": "HSE06 supercell at one k-point, with the atoms relaxed from where r²SCAN left them after a search in PBEsol, and also from where the other hybrid did, and from the structures that were supplied afterwards, and corrected for its size, with r²SCAN's changes of energy in a larger supercell of 144 atoms", "program": "Our DFT code, after the semilocal runs in VASP 6.6.1, with our own scripts for the search, the relaxations and the size correction", "known_error": "As it's run here, 22 levels of single acceptors were 0.12 eV from measured ones on average, or 29% of their mean depth. It gave no value for 2 more, which may be the harder ones. The tests of the method as it's run here weren't blind: the calculation, and our rules for which values count, were refined after results on those cases had been seen, though nothing was fitted to them."}, "values": {"host_band_gap_eV": 5.29, "stable_charges": null, "transition_levels": [{"charges": "+5/+4", "above_valence_band_eV": 0.92, "below_conduction_band_eV": 4.37}, {"charges": "+4/+2", "above_valence_band_eV": 1.54, "below_conduction_band_eV": 3.75}, {"charges": "+2/+1", "above_valence_band_eV": null, "below_conduction_band_eV": null}, {"charges": "+1/0", "above_valence_band_eV": null, "below_conduction_band_eV": null}, {"charges": "0/-1", "above_valence_band_eV": 2.05, "below_conduction_band_eV": 3.24}]}}, "DD-RSH-CAM": {"method": {"name": "DD-RSH-CAM supercell at one k-point, with the atoms relaxed from where r²SCAN left them after a search in PBEsol, and from the structures that were supplied afterwards, and corrected for its size, with r²SCAN's changes of energy in a larger supercell of 144 atoms", "program": "Our DFT code, after the semilocal runs in VASP 6.6.1, with our own scripts for the search, the relaxations and the size correction", "known_error": "As it's run here, 20 levels of single acceptors were 0.53 eV from measured ones on average, or 122% of their mean depth, and mostly too deep. We count that as a miss. It gave no value for 4 more, which may be the harder ones. The tests of the method as it's run here weren't blind: the calculation, and our rules for which values count, were refined after results on those cases had been seen, though nothing was fitted to them."}, "values": {"host_band_gap_eV": 6.33, "stable_charges": null, "transition_levels": [{"charges": "+5/+4", "above_valence_band_eV": 1.55, "below_conduction_band_eV": 4.78}, {"charges": "+4/+2", "above_valence_band_eV": 2.27, "below_conduction_band_eV": 4.06}, {"charges": "+2/0", "above_valence_band_eV": null, "below_conduction_band_eV": null}, {"charges": "0/-1", "above_valence_band_eV": 2.8, "below_conduction_band_eV": 3.52}], "capture_of_a_carrier": {"charge_before": 0, "captures": "electron", "zero_phonon_line_eV": 3.52, "relaxation_energy_eV": 1.23, "mean_phonon_energy_meV": 56, "huang_rhys_factor": 22.1, "classical_barrier_to_nonradiative_capture_eV": 1.08, "emission_peak_if_radiative_eV": 2.3, "emission_width_at_300_K_eV": 0.69}}}}, "formation_energy_from_the_elements_in_mid_gap": {"about": "The guest comes from its element at 0 K, and any atom that it replaces returns to its own, so no compound limits their chemical potentials. The Fermi level is in the middle of HSE06's gap, and each method has its own lowest charge there. The elements have r²SCAN's structures and magnetic orders in each method, but for weak moments and moves worth under 0.05 eV, and any change that r²SCAN found in a larger supercell is added in each. Unless it's noted otherwise, the r²SCAN and rev-vdW-DF2 values are VASP's, shifted by our DFT code's difference from it on single points in r²SCAN. The HSE06 value comes from the same code and supercells as its levels, with no dispersion forces. The rev-vdW-DF2 value comes from single points in VASP on r²SCAN's structures and spins, at each charge within 0.5 eV of the lowest in r²SCAN. HSE06's and rev-vdW-DF2's formation energies haven't been checked against measurements.", "r²SCAN": {"program": "VASP, shifted towards our DFT code", "charge": -1, "energy_eV": 4.95}, "HSE06": {"no_value": "It isn't settled in this method."}, "rev-vdW-DF2": {"program": "VASP, shifted towards our DFT code", "charge": -1, "energy_eV": 4.76}, "agreement": {"on_the_sign": "they agree", "spread_eV": 0.19, "spread_as_percent_of_the_mean_size": 4}}, "explaining_quantities": {"about": "These are for the first supercell, and the charges that came out stable, except those whose energy is only an estimate. Each functional relaxes from the last one's structure, and stops once it's predicted to gain under 8 meV more (16 in r²SCAN, after its first step), so distances may be a few hundredths of an Å off its own minimum, or still the last one's. One k-point can split bonds that should be equal, by as much as 6% for a soft centre in a narrow gap, and so a splitting of that size doesn't show a real distortion. A guest's move off its site may be false too. Orbitals are Kohn–Sham ones at the supercell's one k-point, which misses the band edges, and count from that functional's own valence-band top with no correction for the cell's charge, so they aren't transition levels. The nearest atoms needn't all be bonded.", "host_band_edges_on_r²SCAN's_structure_with_the_mean_potentials_aligned": {"r²SCAN": {"valence_band_top_eV": 0.0, "conduction_band_bottom_eV": 4.15}, "HSE06": {"valence_band_top_eV": -0.7, "conduction_band_bottom_eV": 4.51}}, "host_static_permittivity_in_r²SCAN_principal_values": [16.5, 21.0, 22.8], "r²SCAN": {"moments_and_shares": "within VASP's atomic spheres", "nearest_atoms_of_the_replaced_atom_Å": {"Zr": [2.05, 2.07, 2.16], "O": [2.55]}, "by_charge": {"+5": {"is_settled": false, "nearest_atoms_Å": {"O": [1.26, 1.28, 2.44], "Zr": [2.44]}, "guest_off_its_site_Å": 2.2, "largest_move_of_a_host_atom_Å": 0.65, "the_cell's_moment_μB": 0, "highest_filled_orbital": {"eV": -0.15, "percent_on_the_guest": 0}, "lowest_empty_orbital": {"eV": 1.32, "percent_on_the_guest": 47}}, "+4": {"is_settled": false, "nearest_atoms_Å": {"O": [1.35, 1.37, 2.53], "Zr": [2.42]}, "guest_off_its_site_Å": 2.15, "largest_move_of_a_host_atom_Å": 0.56, "the_cell's_moment_μB": 1, "moment_on_the_guest_μB": 0.49, "highest_filled_orbital": {"eV": 0.62, "percent_on_the_guest": 43}, "lowest_empty_orbital": {"eV": 2.77, "percent_on_the_guest": 48}}, "+2": {"is_settled": false, "no_atom_moved_in_this_functional": true, "nearest_atoms_Å": {"O": [1.38, 2.63], "Zr": [2.16, 2.25]}, "guest_off_its_site_Å": 0.91, "largest_move_of_a_host_atom_Å": 0.66, "the_cell's_moment_μB": 1, "moment_on_the_guest_μB": 0.54, "highest_filled_orbital": {"eV": 0.49, "percent_on_the_guest": 35}, "lowest_empty_orbital": {"eV": 2.42, "percent_on_the_guest": 53}}, "0": {"is_settled": false, "no_atom_moved_in_this_functional": true, "nearest_atoms_Å": {"Zr": [2.1, 2.11, 2.2], "O": [2.61]}, "guest_off_its_site_Å": 0.04, "largest_move_of_a_host_atom_Å": 0.07, "the_cell's_moment_μB": 1, "highest_filled_orbital": {"eV": 0.39, "percent_on_the_guest": 46}, "lowest_empty_orbital": {"eV": 1.91, "percent_on_the_guest": 50}}, "-1": {"is_settled": false, "no_atom_moved_in_this_functional": true, "nearest_atoms_Å": {"Zr": [2.0, 2.02, 2.09], "O": [2.62]}, "guest_off_its_site_Å": 0.02, "largest_move_of_a_host_atom_Å": 0.08, "the_cell's_moment_μB": 0, "highest_filled_orbital": {"eV": 0.74, "percent_on_the_guest": 47}, "lowest_empty_orbital": {"eV": 4.34, "percent_on_the_guest": 0}}}}, "HSE06": {"moments_and_shares": "Hirshfeld's and Voronoi's, in our DFT code", "nearest_atoms_of_the_replaced_atom_Å": {"Zr": [2.06, 2.06, 2.15], "O": [2.54]}, "by_charge": {"+5": {"is_settled": false, "nearest_atoms_Å": {"O": [1.24, 1.24, 2.47], "Zr": [2.47]}, "guest_off_its_site_Å": 2.19, "largest_move_of_a_host_atom_Å": 0.67, "the_cell's_moment_μB": 0, "highest_filled_orbital": {"eV": -0.16, "percent_on_the_guest": 0}, "lowest_empty_orbital": {"eV": 2.86, "percent_on_the_guest": 46}}, "+4": {"is_settled": false, "nearest_atoms_Å": {"O": [1.34, 1.34, 2.54], "Zr": [2.42]}, "guest_off_its_site_Å": 2.14, "largest_move_of_a_host_atom_Å": 0.57, "the_cell's_moment_μB": 1, "moment_on_the_guest_μB": 0.56, "highest_filled_orbital": {"eV": 0.75, "percent_on_the_guest": 43}, "lowest_empty_orbital": {"eV": 4.14, "percent_on_the_guest": 46}}, "+2": {"is_settled": false, "nearest_atoms_Å": {"O": [1.37, 2.63], "Zr": [2.15, 2.27]}, "guest_off_its_site_Å": 0.92, "largest_move_of_a_host_atom_Å": 0.65, "the_cell's_moment_μB": 1, "moment_on_the_guest_μB": 0.67, "highest_filled_orbital": {"eV": 0.57, "percent_on_the_guest": 41}, "lowest_empty_orbital": {"eV": 3.66, "percent_on_the_guest": 57}}, "+1": {"is_settled": false, "nearest_atoms_Å": {"O": [1.48], "Zr": [2.17, 2.17, 2.2]}, "guest_off_its_site_Å": 0.59, "largest_move_of_a_host_atom_Å": 0.87, "the_cell's_moment_μB": 0, "highest_filled_orbital": {"eV": 0.83, "percent_on_the_guest": 46}, "lowest_empty_orbital": {"eV": 5.41, "percent_on_the_guest": 7}}, "0": {"is_settled": false, "nearest_atoms_Å": {"Zr": [2.13, 2.13, 2.21], "O": [2.59, 2.62]}, "guest_off_its_site_Å": 0.04, "largest_move_of_a_host_atom_Å": 0.08, "the_cell's_moment_μB": 1, "moment_on_the_guest_μB": 0.73, "highest_filled_orbital": {"eV": 0.63, "percent_on_the_guest": 56}, "lowest_empty_orbital": {"eV": 3.28, "percent_on_the_guest": 59}}, "-1": {"is_settled": false, "no_atom_moved_in_this_functional": true, "nearest_atoms_Å": {"Zr": [2.0, 2.02, 2.08], "O": [2.61]}, "guest_off_its_site_Å": 0.02, "largest_move_of_a_host_atom_Å": 0.08, "the_cell's_moment_μB": 0, "highest_filled_orbital": {"eV": 0.92, "percent_on_the_guest": 58}, "lowest_empty_orbital": {"eV": 5.47, "percent_on_the_guest": 0}}}}, "DD-RSH-CAM": {"moments_and_shares": "Hirshfeld's and Voronoi's, in our DFT code", "nearest_atoms_of_the_replaced_atom_Å": {"Zr": [2.05, 2.07, 2.14], "O": [2.53, 2.56]}, "by_charge": {"+5": {"is_settled": false, "nearest_atoms_Å": {"O": [1.22, 1.23, 2.48, 2.49], "Zr": [2.47]}, "guest_off_its_site_Å": 2.14, "largest_move_of_a_host_atom_Å": 0.74, "the_cell's_moment_μB": 0, "highest_filled_orbital": {"eV": -0.15, "percent_on_the_guest": 0}, "lowest_empty_orbital": {"eV": 4.18, "percent_on_the_guest": 47}}, "+4": {"is_settled": false, "nearest_atoms_Å": {"O": [1.32, 1.34, 2.53, 2.55], "Zr": [2.42]}, "guest_off_its_site_Å": 2.11, "largest_move_of_a_host_atom_Å": 0.53, "the_cell's_moment_μB": 1, "moment_on_the_guest_μB": 0.59, "highest_filled_orbital": {"eV": 0.73, "percent_on_the_guest": 43}, "lowest_empty_orbital": {"eV": 5.47, "percent_on_the_guest": 40}}, "+2": {"is_settled": false, "nearest_atoms_Å": {"O": [1.36, 2.62, 2.63], "Zr": [2.14, 2.27]}, "guest_off_its_site_Å": 0.93, "largest_move_of_a_host_atom_Å": 0.62, "the_cell's_moment_μB": 1, "moment_on_the_guest_μB": 0.7, "highest_filled_orbital": {"eV": 0.76, "percent_on_the_guest": 43}, "lowest_empty_orbital": {"eV": 4.96, "percent_on_the_guest": 54}}, "0": {"is_settled": false, "nearest_atoms_Å": {"Zr": [2.12, 2.12, 2.2], "O": [2.59, 2.62]}, "guest_off_its_site_Å": 0.05, "largest_move_of_a_host_atom_Å": 0.08, "the_cell's_moment_μB": 1, "moment_on_the_guest_μB": 0.75, "highest_filled_orbital": {"eV": 0.72, "percent_on_the_guest": 57}, "lowest_empty_orbital": {"eV": 4.33, "percent_on_the_guest": 57}}, "-1": {"is_settled": false, "nearest_atoms_Å": {"Zr": [1.99, 2.02, 2.07], "O": [2.6, 2.61]}, "guest_off_its_site_Å": 0.01, "largest_move_of_a_host_atom_Å": 0.08, "the_cell's_moment_μB": 0, "highest_filled_orbital": {"eV": 1.06, "percent_on_the_guest": 60}, "lowest_empty_orbital": {"eV": 6.51, "percent_on_the_guest": 1}}}}}, "structure": {"host": {"relaxed_in": "r²SCAN", "relaxed_by": "our DFT code", "cell": {"a": 5.153, "b": 5.225, "c": 5.33, "beta": 99.41}, "sites": [["Zr", "4e", 0.2239, 0.0421, 0.2903], ["O", "4e", 0.0504, 0.7427, 0.5221], ["O", "4e", 0.4311, 0.167, 0.6554]], "starting_structure": "a measured one from the Crystallography Open Database"}, "defect_in_r²SCAN": {"supercell_vectors_Å": [[6.014, -5.225, -5.27], [6.014, 5.225, -5.27], [3.43, 0.0, 10.51]], "the_16_nearest_atoms_from_the_guest_by_charge_Å": {"+5, not settled": [["O", 0.28, -0.91, -0.82], ["O", 0.62, 1.08, -0.29], ["Zr", -1.44, -0.16, 1.97], ["O", -2.07, 1.21, 0.47], ["O", 0.33, 0.91, 2.26], ["O", -2.2, -1.47, 0.37], ["Zr", 2.4, 0.07, -1.31], ["O", -1.51, 1.2, -2.13], ["O", 2.73, -1.4, 0.19], ["Zr", -1.06, 2.79, -0.79], ["Zr", -1.03, -2.79, -0.82], ["O", 1.25, 0.78, -2.88], ["Zr", 1.67, 2.35, 1.56], ["O", -1.82, -1.47, -2.36], ["O", 3.08, 1.2, 0.38], ["Zr", -3.13, 0.09, -1.15]], "+4, not settled": [["O", 0.19, -0.79, -1.07], ["O", 0.54, 1.22, -0.3], ["Zr", -1.46, -0.08, 1.93], ["O", 0.25, 1.03, 2.3], ["O", -2.14, 1.3, 0.48], ["Zr", 2.27, 0.15, -1.27], ["O", -2.27, -1.37, 0.33], ["O", -1.6, 1.28, -2.14], ["Zr", -1.07, -2.66, -0.85], ["O", 2.68, -1.34, 0.2], ["Zr", -1.08, 2.84, -0.77], ["Zr", 1.58, 2.39, 1.52], ["O", 1.21, 0.88, -2.93], ["O", 3.05, 1.26, 0.39], ["Zr", -3.19, 0.17, -1.15], ["O", -1.97, -1.4, -2.39]], "+2, not settled": [["O", -0.14, 0.44, 1.3], ["Zr", -1.33, 1.68, -0.23], ["Zr", 1.85, -1.15, -0.54], ["O", 0.51, 2.58, 0.08], ["O", 2.48, 0.38, 0.79], ["O", 0.58, -2.65, 0.08], ["O", -2.18, 0.47, -1.83], ["O", -2.74, 0.43, 0.84], ["O", 0.93, -1.66, -2.42], ["Zr", -1.72, -0.75, 2.45], ["Zr", 1.4, 1.98, 1.99], ["Zr", -0.82, -0.74, -2.94], ["O", -1.81, -2.19, -1.61], ["O", 0.04, -1.85, 2.73], ["O", -2.3, -2.17, 1.0], ["O", 2.82, 0.45, -1.82]], "0, not settled": [["Zr", -1.26, 1.54, 0.69], ["Zr", 1.77, -1.13, 0.25], ["Zr", -0.77, -0.66, -1.95], ["O", -2.39, 0.46, -0.96], ["O", 0.97, -1.77, -1.68], ["O", 0.52, 2.58, 0.94], ["O", 0.41, 0.86, -2.63], ["O", 0.52, -2.6, 0.96], ["O", -0.5, 0.9, 2.65], ["O", 2.39, 0.38, 1.68], ["O", -1.86, -2.21, -0.72], ["O", 2.8, 0.46, -0.96], ["O", -2.8, 0.38, 1.68], ["O", -1.88, 3.01, -0.73], ["Zr", -3.45, -1.1, 0.26], ["O", -2.3, -2.15, 1.91]], "-1, not settled": [["Zr", -1.15, 1.48, 0.69], ["Zr", 1.7, -1.07, 0.26], ["Zr", -0.71, -0.62, -1.87], ["O", -2.39, 0.47, -0.95], ["O", 1.0, -1.77, -1.66], ["O", 0.47, 0.87, -2.68], ["O", -0.44, 0.91, 2.68], ["O", 0.56, 2.64, 1.02], ["O", 0.58, -2.66, 0.99], ["O", 2.42, 0.41, 1.7], ["O", -1.85, -2.24, -0.7], ["O", 2.86, 0.48, -0.95], ["O", -2.75, 0.39, 1.71], ["Zr", -3.39, -1.08, 0.29], ["O", -1.83, 3.01, -0.72], ["O", -2.25, -2.14, 1.93]]}}}, "notes": {"on all the methods": ["Charges from +5 to −1 were calculated, in a supercell of 72 atoms whose images lie 9.6 Å apart. There, at one mean-value k-point, away from Γ, VASP relaxed 260 defect structures with PBEsol, and then, with r²SCAN, the best at each charge that the defect held. A relaxation stops, often at its first step in the second functional, once it is predicted to gain under 4 meV more in the first or 8 meV in the second (16 after its first step), and that gain is counted. One that runs out of steps may have up to 50 meV left. The size correction (after Kumagai and Oba) uses a static permittivity of 17 to 23 by axis. Of the structures in PBEsol, 128 began from random distortions on the reported site, at charges of +5, +4, +3, +2, +1, 0 and −1, and 21 of these came to no usable end. An earlier best structure at each such charge was also relaxed further in PBEsol, towards a tolerance of 0.2 meV. Where PBEsol left other forms near the best there, the lowest few were relaxed in r²SCAN too. Last, eight in PBEsol began from the best structure of a nearby charge. That stage, with its finds carried to nearby charges, lowered the first supercell's own state by 0.23 eV at +2. After all that, three more structures on the reported site were supplied, since other runs of ours suggested a lower state or a further stable charge. At +5, +4 and +2 there were three from a separate search of ours for the same defect, in r²SCAN and HSE06, whose moves of the atoms were copied from a wider supercell. Each was relaxed in r²SCAN in the first supercell and, if it was sound there, in the larger one, which decides. That lowered r²SCAN's own state by 0.40 eV at +5 and 0.11 eV at +4. At +2 it gave no clearly lower state that is counted in r²SCAN. No such find was supplied at other charges, whose changes in the larger supercell stay as they were. Any other site is compared with this one as it was before those finds. Each of two sites of O had its own search through the charges. The numbers here are for the site O2, on which the defect costs least in r²SCAN, to within 0.05 eV, at a charge of +1.", "At a charge of +5 the correction for the cell's size is 2.4 eV. It takes the charge as a point, and hasn't been tested here at so high a charge, so what rests on that state is less sure than usual.", "The levels on the other site are only for information, and are from r²SCAN's energies in the first supercell, counted from HSE06's valence-band top. On O1 it costs 0.46 eV less in mid-gap, and has (+5/+4) at 0.52 eV; (+4/+3) at 1.25 eV; (+3/+1) at 1.44 eV; (+1/−1) at 1.51 eV.", "No charge more positive than +5 was calculated, though it may reach one, so a level may be missing, and the formation energy too high.", "Only the nearest neighbours are listed, so longer bonds may be left out.", "An element's sites are numbered in the order in which the structure lists them.", "Every value leaves out spin–orbit coupling, which in r²SCAN hardly changes the host's gap.", "The host was relaxed with its symmetry kept. On a coarser k-mesh that both codes took, VASP's gap with the supercell's PAW files differs from our DFT code's in HSE06 by +0.003 eV (+0.1%), and in DD-RSH-CAM by +0.014 eV (+0.2%).", "DD-RSH-CAM's share of exact exchange comes from the electronic permittivity in r²SCAN, and wasn't made self-consistent. Fitted to the screening in the random-phase approximation on r²SCAN's bands, its inverse range is 1.47 Å⁻¹.", "The search can still miss a lower structure. In 91 settled defects of a random sample, twelve further random starting structures at each charge that they held lowered the least energy at some Fermi level by over 0.1 eV in 11, in r²SCAN's first supercell. The median of those falls was 0.4 eV (17% of the gap), and the largest 1.9 eV. Counting unstable charges too, 27 of 424 states fell by over 0.1 eV. This record's search had one more round than was tested there, and how often that still misses a structure wasn't measured.", "At a charge of +2, the search's last stage replaced its earlier state, for a gain of under 0.5 eV. That earlier state could still be the lower in a larger supercell or a hybrid.", "To scale any error here, 0.1 eV is 1.9% of this crystal's gap in HSE06. The tests and other runs of ours that the methods' notes cite mostly used earlier builds of the programs."], "on r²SCAN": ["Aligned by the mean electrostatic potential, HSE06's valence-band top lies 0.70 eV below r²SCAN's, and its conduction-band bottom 0.36 eV above r²SCAN's, whose gap is 4.15 eV with the supercell's settings. Unless it is said below, a deep level stays put while those edges move, so its depth changes by that edge's shift.", "With r²SCAN, VASP also relaxed the states that are stable or nearly so in a larger supercell, of 144 atoms whose images lie 12.5 Å apart, and corrected them likewise. That changed their energies by +0.19 eV at +5, +0.12 eV at +4, +0.04 eV at +3, +0.04 eV at +2, +0.06 eV at +1, +0.01 eV at 0 and 0.00 eV at −1. The results include those changes, while the structures and the relaxation that follows a capture are the first cell's. Any other charge takes the change of the nearest one that was repeated. Counting from the valence-band top, the first cell alone gave (+5/+4) at 0.81 eV; (+4/+2) at 1.38 eV; (+2/0) at 1.84 eV; (0/−1) at 2.05 eV. Not all of that is settled.", "The level (+4/+2) takes more than one electron at once, but there the charge +3 lies 0.08 eV higher, so near that a negative U isn't shown.", "At a charge of −1, it has 3 Zr at 2.00 to 2.09 Å, where O had 3 Zr at 2.05 to 2.16 Å. At a charge of 0, with one unpaired electron and 70% of the atoms' spin on one N, it has 3 Zr at 2.10 to 2.20 Å, where O had 3 Zr at 2.05 to 2.16 Å. At a charge of +2, with one unpaired electron and 69% of the atoms' spin on one N, it has 1 O at 1.38 Å and 2 Zr at 2.16 to 2.25 Å, where O had 3 Zr at 2.05 to 2.16 Å (of which 1 Zr is now 3.14 Å away), and lies 0.9 Å off the site. At a charge of +4, with one unpaired electron and 62% of the atoms' spin on one N, it has 2 O at 1.36 Å, where O had 3 Zr at 2.05 to 2.16 Å (of which 3 Zr are now 2.42 to 3.73 Å away), and lies 2.1 Å off the site. At a charge of +5, it has 2 O at 1.27 Å, where O had 3 Zr at 2.05 to 2.16 Å (of which 3 Zr are now 2.44 to 3.83 Å away), and lies 2.2 Å off the site.", "At a charge of +3 it or the atoms near it can rearrange, but the best such structure that was found misses being stable by 0.08 eV where it comes nearest: it has 2 O at 1.44 to 1.47 Å and 1 Zr at 2.23 Å, where O had 3 Zr at 2.05 to 2.16 Å (of which 2 Zr are now 2.38 to 2.73 Å away), and lies 0.9 Å off the site, and one O atom has moved 1.1 Å towards the defect's site.", "Of that relaxation, 0.33 eV is the correction for the cell's size, mostly for the ions' polarisation beyond it. The motion and its forces are only those within the cell. By the forces that set off that motion, the phonons' mean energy is 55 meV, and so the Huang–Rhys factor is 18. That makes the band 0.55 eV wide at half its height in the cold, and 0.62 eV at 300 K. The two states' parabolas cross 1.2 eV up, which is the classical barrier to capture without light. Any error in HSE06's gap passes into these energies. Stiff modes rule the phonons' mean energy, so the Huang–Rhys factor is a lower bound. In our tests of an earlier version of this method in GaN, emission peaks were 0.15 to 0.9 eV too low, or 4 to 26% of its gap.", "The closed shell at a charge of +1 came out unstable beside a stable open one, from whose structure it may not have been started. So a lower form or spin of it may have been missed, and its energy and levels aren't settled.", "These numbers aren't settled, and are only for information. The charges that came out stable are +5, +4, +2, 0 and −1. With the Fermi level at the valence-band top, the formation energy came out at 0.69 eV at a charge of +1. Counted from the valence-band top, the runs put the level (+2/0) at 1.82 eV.", "N₂ and O₂ are taken as no richer than at 1000 K and 1 bar, and all else is at 0 K. With the Fermi level less than 0.98 eV above the valence-band top, or less than 0.77 eV below the conduction-band bottom, its energy is below zero, so it would form until it had pushed the Fermi level back.", "The size correction reaches 2.4 eV in the first supercell, so the energy at a charge of +5 and +4 is less sure. Its structure at a charge of +1 isn't described here, and may differ by bonds that are broken or made. HSE06 often makes so wide a gap too narrow, by a few tenths of an eV or, in the widest, by over 2 eV, so levels may lie further from one edge or both than is given, and one just inside the true gap may be missed. The edges' error also passes into the formation energies of charged states, and of those with a shallow or localised carrier.", "The chemical potentials rest on energies at 0 K in r²SCAN, by our DFT code, of the elements, the host and any competing phases, each relaxed within its symmetry and searched for lower magnetic states in small cells. Those phases were picked from lists of known and predicted crystals by earlier calculations and learned potentials' estimates, so one may have been missed. Unmeasured cells that seem to be only the host with a little of the guest weren't counted.", "The potentials depend on a compound of which our lists have no measured structure. If it isn't really so stable, the defect would usually cost less.", "At a charge of +4 and +5 it has moved so far that it is really an interstitial beside a vacancy."], "on HSE06": ["Our DFT code then relaxed the perfect cell and twelve of the defect's structures in HSE06, on the same lattice. The perfect cell's atoms moved by up to 0.01 Å, which gained 0.04 eV, and the defect's structures were given the same moves beforehand. The valence-band top and the gap of 5.29 eV are HSE06's by our DFT code for the crystal's own cell, whose atoms were relaxed likewise, but on a k-mesh and with its symmetry kept. That widened the gap by 0.08 eV.", "The study in r²SCAN has these doubts. The closed shell at a charge of +1 came out unstable beside a stable open one, from whose structure it may not have been started. So a lower form or spin of it may have been missed, and its energy and levels aren't settled. The hybrid started only from what was supplied, and from that study's structures and what those became in the other hybrid, so a level beside a charge of +1 isn't settled here either.", "At each structure's end our DFT code searched for a lower electronic state, with the net spin free. The atoms were held in that search, so it can miss a state that is lower only once they have moved. For the states that count it found none more than 0.03 eV lower.", "At a charge of +3 the defect was also relaxed from the structure and spin that it has in DD-RSH-CAM, which gave no clearly lower state that it holds tightly. Last, this hybrid relaxed the defect straight from each supplied structure. At +5 and +4 that gave the state that counts, whose gain on relaxing is from there. At +2 that gave no clearly lower state that is counted.", "With r²SCAN, VASP also relaxed the states that are stable or nearly so in a larger supercell, of 144 atoms whose images lie 12.5 Å apart, and corrected them likewise. That changed their energies by +0.19 eV at +5, +0.12 eV at +4, +0.04 eV at +3, +0.04 eV at +2, +0.06 eV at +1, +0.01 eV at 0 and 0.00 eV at −1. HSE06 wasn't run in that cell, and its energies at those charges are given the same changes. Any other charge takes the change of the nearest one that was repeated.", "As the Fermi level rises through the gap, the defect's charge seems to go from +5 to +4, then +2, then +1, then 0, then −1. (+5/+4) lies 0.92 eV above the valence-band top and 4.37 eV below the conduction-band bottom. (+4/+2) lies 1.54 eV above the valence-band top and 3.75 eV below the conduction-band bottom.", "Counting from the valence-band top, the study from r²SCAN's energies, in HSE06's gap of 5.21 eV on r²SCAN's structure, has (+5/+4) at 0.74 eV; (+4/+2) at 1.34 eV; (+2/0) at 1.82 eV; (0/−1) at 2.04 eV. Not all of that study's levels are settled.", "At a charge of −1, it has 3 Zr at 2.00 to 2.08 Å, where O had 3 Zr at 2.05 to 2.15 Å. At a charge of 0, with one unpaired electron and 73% of the atoms' spin on one N, it has 3 Zr at 2.13 to 2.21 Å and 1 O at 2.59 Å, where O had 3 Zr at 2.05 to 2.15 Å and 1 O at 2.54 Å. At a charge of +1, it has 1 O at 1.48 Å and 3 Zr at 2.17 to 2.20 Å, where O had 3 Zr at 2.05 to 2.15 Å, and lies 0.6 Å off the site, and one O atom has moved 0.9 Å towards the defect's site. At a charge of +2, with one unpaired electron and 67% of the atoms' spin on one N, it has 1 O at 1.37 Å and 1 Zr at 2.15 Å, where O had 3 Zr at 2.05 to 2.15 Å (of which 2 Zr are now 2.27 to 3.14 Å away), and lies 0.9 Å off the site. At a charge of +4, with one unpaired electron and 56% of the atoms' spin on one N, it has 2 O at 1.34 Å, where O had 3 Zr at 2.05 to 2.15 Å (of which 3 Zr are now 2.42 to 3.76 Å away), and lies 2.1 Å off the site.", "At a charge of +3 it can rearrange, but the best such structure that was found misses being stable by 0.13 eV where it comes nearest: it has 2 O at 1.43 to 1.47 Å and 1 Zr at 2.21 Å, where O had 3 Zr at 2.05 to 2.15 Å (of which 2 Zr are now 2.39 to 2.72 Å away), and lies 0.9 Å off the site, and one O atom has moved 1.1 Å towards the defect's site.", "The defect's own relaxation in HSE06 gained 0.69 eV at +5, 0.54 eV at +4, 0.02 eV at +3, 0.02 eV at +2, 0.01 eV at +1, 0.01 eV at 0 and 0.00 eV at −1.", "Of that relaxation, 0.35 eV is the correction for the cell's size, mostly for the ions' polarisation beyond it. The motion and its forces are only those within the cell. By the forces that set off that motion, the phonons' mean energy is 54 meV, and so the Huang–Rhys factor is 24. That makes the band 0.62 eV wide at half its height in the cold, and 0.70 eV at 300 K. The two states' parabolas cross 0.74 eV up, which is the classical barrier to capture without light. Any error in HSE06's gap passes into these energies. Stiff modes rule the phonons' mean energy, so the Huang–Rhys factor is a lower bound. This hybrid's light, as it's calculated here, wasn't checked against measurement.", "HSE06 often makes so wide a gap too narrow, by a few tenths of an eV or, in the widest, by over 2 eV, so levels may lie further from one edge or both than is given, and one just inside the true gap may be missed.", "At a charge of +4 it has moved so far that it is really an interstitial beside a vacancy."], "on DD-RSH-CAM": ["Our DFT code then relaxed the perfect cell and eleven of the defect's structures in DD-RSH-CAM, on the same lattice. The perfect cell's atoms moved by up to 0.06 Å, which gained 0.17 eV, and the defect's structures were given the same moves beforehand. The valence-band top and the gap of 6.33 eV are DD-RSH-CAM's by our DFT code for the crystal's own cell, whose atoms were relaxed likewise, but on a k-mesh and with its symmetry kept. That widened the gap by 0.17 eV. DD-RSH-CAM's share of exact exchange falls from 100% at short range to 21% at long range, which is the inverse of the crystal's electronic permittivity, and is half way between at 0.3 Å. Where a band edge is made of d levels whose shell isn't full, DD-RSH-CAM's gap can be far too wide: by 1 to 3 eV in the monoxides from MnO to NiO (Liu et al., 2020, J. Phys.: Condens. Matter 32, 015502). In our tests it is 0.7 eV too wide in TiO₂, whose shell is empty, and in LiCoO₂, whose cobalt has no moment, it is 6.5 eV where HSE06 gives 4.2.", "The study in r²SCAN has these doubts. The closed shell at a charge of +1 came out unstable beside a stable open one, from whose structure it may not have been started. So a lower form or spin of it may have been missed, and its energy and levels aren't settled. The hybrid started only from what was supplied, and from that study's structures, so a level beside a charge of +1 isn't settled here either.", "At each structure's end our DFT code searched for a lower electronic state, with the net spin free. The atoms were held in that search, so it can miss a state that is lower only once they have moved. For the states that count it found none more than 0.03 eV lower.", "Last, this hybrid relaxed the defect straight from each supplied structure. At +5 and +4 that gave the state that counts, whose gain on relaxing is from there. At +2 that gave no clearly lower state that is counted.", "With r²SCAN, VASP also relaxed the states that are stable or nearly so in a larger supercell, of 144 atoms whose images lie 12.5 Å apart, and corrected them likewise. That changed their energies by +0.19 eV at +5, +0.12 eV at +4, +0.04 eV at +3, +0.04 eV at +2, +0.06 eV at +1, +0.01 eV at 0 and 0.00 eV at −1. DD-RSH-CAM wasn't run in that cell, and its energies at those charges are given the same changes. Any other charge takes the change of the nearest one that was repeated.", "As the Fermi level rises through the gap, the defect's charge seems to go from +5 to +4, then +2, then 0, then −1. (+5/+4) lies 1.55 eV above the valence-band top and 4.78 eV below the conduction-band bottom. (+4/+2) lies 2.27 eV above the valence-band top and 4.06 eV below the conduction-band bottom. It takes more than one electron at once (negative U), and there the charge +3 lies 0.22 eV higher. (+2/0) isn't settled, and came out 2.69 eV above the valence-band top and 3.64 eV below the conduction-band bottom. It takes more than one electron at once, but there the charge +1 lies 0.09 eV higher, so near that a negative U isn't shown. (0/−1) lies 2.80 eV above the valence-band top and 3.52 eV below the conduction-band bottom.", "Counting from the valence-band top, the study from r²SCAN's energies, in HSE06's gap of 5.2 eV, has (+5/+4) at 0.74 eV; (+4/+2) at 1.34 eV; (+2/0) at 1.82 eV; (0/−1) at 2.04 eV. Not all of that study's levels are settled.", "At a charge of −1, it has 3 Zr at 1.99 to 2.07 Å, where O had 3 Zr at 2.05 to 2.14 Å. At a charge of 0, with one unpaired electron and 75% of the atoms' spin on one N, it has 3 Zr at 2.12 to 2.20 Å, where O had 3 Zr at 2.05 to 2.14 Å. At a charge of +2, with one unpaired electron and 70% of the atoms' spin on one N, it has 1 O at 1.36 Å and 1 Zr at 2.14 Å, where O had 3 Zr at 2.05 to 2.14 Å (of which 2 Zr are now 2.27 to 3.14 Å away), and lies 0.9 Å off the site. At a charge of +4, with one unpaired electron and 59% of the atoms' spin on one N, it has 2 O at 1.33 Å, where O had 3 Zr at 2.05 to 2.14 Å (of which 3 Zr are now 2.42 to 3.80 Å away), and lies 2.1 Å off the site. At a charge of +5, it has 2 O at 1.22 Å, where O had 3 Zr at 2.05 to 2.14 Å (of which 3 Zr are now 2.47 to 3.84 Å away), and lies 2.1 Å off the site, and 2 O atoms have moved 0.6 to 0.7 Å towards the defect's site.", "At a charge of +1 it can rearrange, but the best such structure that was found misses being stable by 0.09 eV where it comes nearest: it has 1 O at 1.46 Å and 3 Zr at 2.17 to 2.20 Å, where O had 3 Zr at 2.05 to 2.14 Å, and lies 0.6 Å off the site, and one O atom has moved 0.9 Å towards the defect's site.", "The defect's own relaxation in DD-RSH-CAM gained 1.03 eV at +5, 0.77 eV at +4, 0.11 eV at +3, 0.05 eV at +2, 0.04 eV at +1, 0.02 eV at 0 and 0.00 eV at −1.", "At a charge of 0 the defect can capture an electron from the conduction-band bottom, which frees 3.52 eV. The atoms then move, by 2.2 amu^½ Å in mass-weighted distance, and give 1.23 eV to phonons, so the emission peaks at 2.30 eV. Of that relaxation, 0.35 eV is the correction for the cell's size, mostly for the ions' polarisation beyond it. The motion and its forces are only those within the cell. By the forces that set off that motion, the phonons' mean energy is 56 meV, and so the Huang–Rhys factor is 22. That makes the band 0.61 eV wide at half its height in the cold, and 0.69 eV at 300 K. The two states' parabolas cross 1.1 eV up, which is the classical barrier to capture without light. Any error in DD-RSH-CAM's gap passes into these energies. Stiff modes rule the phonons' mean energy, so the Huang–Rhys factor is a lower bound. This hybrid's light, as it's calculated here, wasn't checked against measurement.", "At a charge of +4 and +5 it has moved so far that it is really an interstitial beside a vacancy."]}, "run_times": ["HSE06 single point, with a search for lower states, in our DFT code (72 atoms): 25 s on one H200.", "HSE06 relaxation, with a search for lower states, in our DFT code (72 atoms): 11 s on one H200.", "HSE06 band edges of the host in our DFT code (12 atoms): 12 s on 16 vCPUs (AMD EPYC).", "HSE06 relaxation of the host's own cell in our DFT code (12 atoms): 41 s on 8 vCPUs (AMD EPYC).", "HSE06 band edges of the host in our DFT code (12 atoms): 31 s on 8 vCPUs (Intel Xeon).", "HSE06 relaxation, with a search for lower states, in our DFT code, 13 runs (72 atoms): 365 to 2,891 s each on 8 vCPUs (AMD EPYC, Intel Xeon).", "DD-RSH-CAM single point, with a search for lower states, in our DFT code (72 atoms): 23 s on one H200.", "DD-RSH-CAM relaxation, with a search for lower states, in our DFT code (72 atoms): 28 s on one H200.", "DD-RSH-CAM band edges of the host in our DFT code (12 atoms): 20 s on 16 vCPUs (AMD EPYC).", "DD-RSH-CAM relaxation of the host's own cell in our DFT code (12 atoms): 230 s on 8 vCPUs (Intel Xeon).", "DD-RSH-CAM band edges of the host in our DFT code (12 atoms): 51 s on 8 vCPUs (AMD EPYC).", "DD-RSH-CAM relaxation, with a search for lower states, in our DFT code, 12 runs (72 atoms): 749 to 4,746 s each on 8 vCPUs (AMD EPYC, Intel Xeon).", "HSE06 single point, with a search for lower states, in our DFT code (72 atoms): 168 s on 8 vCPUs (Intel Xeon).", "DD-RSH-CAM single point, with a search for lower states, in our DFT code (72 atoms): 554 s on 8 vCPUs (Intel Xeon).", "HSE06 single point of a reference in our DFT code, 2 runs (2 atoms): 6 to 10 s each on 8 vCPUs (AMD EPYC).", "r²SCAN single point, with a search for lower states, in our DFT code, 6 runs (72 atoms): 46 to 224 s each on 8 vCPUs (AMD EPYC, Intel Xeon).", "r²SCAN single point of a reference in our DFT code, 2 runs (2 atoms): 3 to 9 s each on 8 vCPUs (AMD EPYC).", "G₀W₀ of the host in our DFT code (12 atoms): 22 s on 16 vCPUs (AMD EPYC).", "G₀W₀ of a doped supercell in our DFT code, 4 runs (72 atoms): 52 to 148 s each on 16 vCPUs (AMD EPYC, Intel Xeon)."]}